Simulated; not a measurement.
{"formula": "Sc2NiPtC", "space_group": "P4/mmm", "property": "orbital make-up of the electronic states", "method": {"name": "r²SCAN, with Löwdin's projections of the states", "program": "our DFT code", "known_error": "In our tests on 61 crystals, our DFT code and VASP agreed within 0.05 eV on a centre and 1 point on a share nine times in ten, but another choice of orbitals often changes a share by 10 to 60% of itself, and typically moves a centre by 0.1 eV, or by 0.3 for an early metal's d and 0.7 for a metal's p."}, "notes": ["Our DFT code projects the states on free atoms' orbitals, made orthogonal by Löwdin's method, and our own script averages over energy, so counts and shares are approximate.", "A shell's centre is the mean energy of the middle 80% of its filled states, over all its element's atoms, and its marks are the means around their 10% and 90% points. Its count includes its share of the bonds, so a formally empty shell has one too.", "Energies are from the Fermi level, and states are counted down to −12 eV, or −17 for Sc 3d and C 2p. A shell may have gaps between its marks, so its centre is a mean and needn't be a level. Weight in a distant band can pull a mark far out, and the centre too.", "Densities of states are of both spins, and are converged to about 5%, except beside narrow peaks and in dips. Those at the Fermi level are averaged over about 0.1 eV, so beside a steep edge they take in its tail.", "The rest of the states lies in shells that aren't named, such as most elements' outer s, or in no orbital, as between the atoms. Most metals' empty p shells aren't projected on, so their neighbours' counts and shares take in part of that weight.", "The d shell of Sc is wide enough to take in part of the neighbours' states, so its weight in the filled states and at the Fermi level can be too high.", "These states are calculated without spin–orbit coupling, which would split Pt 5d."], "values": {"filled_shells": {"Sc 3d": {"electrons_per_atom": 1.8, "centre_eV": -2.81, "lower_mark_eV": -6.2, "upper_mark_eV": -0.5}, "Ni 3d": {"electrons_per_atom": 8.6, "centre_eV": -2.54, "lower_mark_eV": -4.7, "upper_mark_eV": -0.9}, "Pt 5d": {"electrons_per_atom": 9.1, "centre_eV": -3.27, "lower_mark_eV": -4.2, "upper_mark_eV": -1.8}, "C 2p": {"electrons_per_atom": 3.6, "centre_eV": -3.71, "lower_mark_eV": -5.8, "upper_mark_eV": -0.9}}, "states_at_the_fermi_level_per_eV_per_atom": 0.53, "mean_states_per_eV_per_atom_in_ranges_from_the_fermi_level": {"−1.5 to 0 eV": 0.56, "−0.3 to 0 eV": 0.49, "0 to 0.3 eV": 0.55, "0 to 1.5 eV": 0.63}, "shares_at_the_fermi_level_percent": {"Sc 3d": 38, "Ni 3d": 27, "C 2p": 13, "Pt 5d": 7, "the rest": 14}, "states_at_the_fermi_level_per_eV_per_atom_of_its_element": {"Sc 3d": 0.51, "Ni 3d": 0.72, "Pt 5d": 0.19, "C 2p": 0.35}}, "structure": {"cell": {"a": 4.556, "c": 3.585}, "sites": [["Sc", "2e", 0, 0.5, 0.5], ["Ni", "1a", 0, 0, 0], ["Pt", "1c", 0.5, 0.5, 0], ["C", "1b", 0, 0, 0.5]], "relaxed_in": "r²SCAN", "starting_structure": "a calculated one from the Alexandria database"}, "ground_state": {"method": "r²SCAN", "program": "our DFT code", "energy_above_hull_meV_per_atom": 73, "magnetic_order": "none"}, "notes_on_the_results": {"notes": ["Within 1.5 eV of the Fermi level the density of states, per eV and atom and averaged over about 0.1 eV, is highest (0.77) at +1.00 eV. Within 1.5 eV of the Fermi level it is lowest (0.42) at −1.45 eV."]}, "run_times": {"this_property": ["Our DFT code, r²SCAN single point with density of states (5 atoms, 640 k-points, 4,050-point k-mesh for the density of states): 24 s on 4 vCPUs (AMD EPYC)."]}}